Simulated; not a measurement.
{"formula": "MgCdS2", "space_group": "P3m1", "property": "spontaneous polarisation and its reversal", "method": {"name": "r²SCAN, by the Berry phase along a path from a relaxed non-polar structure, at 0 K", "program": "The DFT code, with our own scripts for that structure, the path, the branch and the barrier", "known_error": "In our tests on 22 ferroelectric phases, the polarisation at 0 K was typically 28% from the one measured at finite temperature and usually too high, by half or more in all five with barriers under 5 meV per atom. At worst it was 6.6 times the measured one in SrBi₂Ta₂O₉ and 3.5 times in Sn₂P₂S₆, or 1.9 and 2.3 times other published values, which we took up only after seeing those misses. No measurement tests the barrier or the field."}, "notes": ["The polarisation is the change from the reference, a non-polar structure halfway to the reversed crystal, on the one branch that the Berry phase follows over 6 points of a path from there to the crystal, which are interpolated and not relaxed. It is the charge that this route carries, and one that moves other atoms, or turns whole molecules, can give another size or the opposite sign.", "The reference was relaxed with its symmetry held, and is given with its own axes, origin and order of sites.", "The shifts of the crystal's sites run from the reference to the crystal, and are measured from the mean of the S atoms.", "The reference is the top of the path. Another route could be easier.", "The ideal field comes from the path's steepest slope of the energy against the polarisation, with the whole crystal turning over at once. Real crystals switch at far lower fields, by moving the walls between domains, if they don't break down first.", "Of two far references that were found, DFT was given only the one that a learned potential, PET-OMat, chose after relaxing each itself. No value here is the potential's.", "References were sought only in the crystal's primitive cell. An antipolar order that needs a larger cell wasn't tried, and could lie far lower, even below the crystal.", "Beside a near reference, a far one is taken for the top of the polar well only where a firm path with a low barrier leads to it.", "The remaining notes are on the crystal's structure and ground state.", "The gap in r²SCAN is typically 20 to 30% too narrow, by our tests."], "caution": "Some of these results are doubtful; see the notes after them.", "values": {"spontaneous_polarisation_μC_per_cm2": 53.9, "switching_barrier_upper_bound_meV_per_atom": 71.8, "polar_well_depth_upper_bound_meV_per_atom": 71.8, "ideal_switching_field_upper_bound_MV_per_cm": 24.1, "its_components_along_the_axes_μC_per_cm2": {"c": -53.9}, "quanta_between_branches_μC_per_cm2": {"c": 110}, "shifts_along_the_polarisation_Å": {"Mg": 0.79, "Cd": 0.83, "S1": -0.07, "S2": 0.07}, "reference_band_gap_eV": 1.5, "reference_energy_above_the_crystal_meV_per_atom": 71.8, "reference_structure": {"space_group": "P-6m2", "cell": {"a": 4.364, "c": 5.538}, "sites": [["Mg", "1a", 0, 0, 0], ["Cd", "1d", "1/3", "2/3", 0.5], ["S", "1b", 0, 0, 0.5], ["S", "1c", "1/3", "2/3", 0]]}}, "structure": {"cell": {"a": 4.093, "c": 6.627}, "sites": [["Mg", "1a", 0, 0, 0], ["Cd", "1b", "1/3", "2/3", 0.4938], ["S", "1a", 0, 0, 0.6296], ["S", "1b", "1/3", "2/3", 0.1094]], "relaxed_in": "r²SCAN", "starting_structure": "a calculated one from the Open Quantum Materials Database"}, "ground_state": {"method": "r²SCAN", "program": "dft", "energy_above_hull_meV_per_atom": 16, "magnetic_order": "none"}, "notes_on_the_results": {"notes": ["The path has a gap at every point that was calculated.", "The search went on to far references, which take a large shear, or a shift of over 1.2 Å for some atom or 0.56 Å as a root mean square. Their paths' values are printed only for comparison, since a real crystal may well not switch by so long a route.", "A far one, in space group P4/mmm, lies 52.1 meV per atom above the crystal. Its unrelaxed path's barrier is 148 meV per atom, and it carries 53.9 μC/cm²."]}, "run_times": {"this_property": ["r²SCAN relaxation, 4 runs (4 atoms): from 6 s (108 k-points, 3 steps) to 13 s (108 k-points, 11 steps) on 4 vCPUs (AMD EPYC), summing to 35 s.", "r²SCAN single point, 2 runs (4 atoms): 6 s (567 k-points) and 6 s (490 k-points) on 4 vCPUs (AMD EPYC).", "r²SCAN single point with band energies, 4 runs (4 atoms, 108 k-points): from 5 s (bands at 12 k-points) to 7 s (bands at 79 k-points) on 4 vCPUs (AMD EPYC), summing to 23 s.", "r²SCAN single point with Berry-phase polarisation, 16 runs (4 atoms): from 6 s (384 k-points) to 29 s (1,296 k-points) on 4 vCPUs (AMD EPYC), summing to 4.3 min.", "The learned potential PET-OMat, screening of polarisation-switching paths (4 atoms, 2 paths): 15 s on 4 vCPUs (AMD EPYC).", "Together these used 23 vCPU-minutes."]}}